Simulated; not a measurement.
{"formula": "Ti3Au4", "space_group": "I4/mmm", "property": "relaxed structure and formation energy", "method": {"name": "r²SCAN", "program": "our DFT code", "known_error": "On alloys and other crystals with few anions or none in our tests, it missed measured formation enthalpies by 0.05 eV per atom and volumes by 1.5% on average. Its competing phases and elements may have used any of our builds. Put on one zero, their energies agreed within 0.13 meV per atom in nine of ten, but about one magnetic run in fifty ended in another state."}, "notes": ["A learned potential took the relaxation's first steps, and DFT finished it. No distortion of lower symmetry was looked for, except any that an order of spins or orbitals brings, so the crystal may be unstable against one.", "The values with spin–orbit coupling rest on a further run, with no atom moved and the spins started along c. All the others leave it out. In our tests on six compounds, our DFT code and VASP differed by 0.01 eV per atom on average in the coupling's effect on the formation energy.", "The hull is built from a list of measured and predicted phases of these elements, in the same method. Most of those were relaxed by a learned potential and then loosely by DFT, which in a few left the potential's cell as it was.", "In our tests the cohesive energies of 22 transition metals missed by 0.4 eV per atom on average, and a compound carries its elements' errors in proportion.", "The states at the Fermi level are averaged over about 0.1 eV.", "A label such as Ti1 counts that element's sites, in the structure's order.", "The formation energy is relative to ω-Ti (lower in r²SCAN than its usual form) and fcc Au.", "Our list of phases has no other structure of this formula, so none was compared.", "r²SCAN can give a metal moments that are too large, or that the real one lacks, and can choose the wrong order."], "caution": "Some of these results are doubtful; see the notes after them.", "structure": {"cell": {"a": 3.37, "c": 20.77}, "sites": [["Ti", "2a", 0, 0, 0], ["Ti", "4e", 0, 0, 0.2896], ["Au", "4e", 0, 0, 0.1454], ["Au", "4e", 0, 0, 0.4313]], "relaxed_in": "r²SCAN", "before_relaxation": {"source": "a calculated one, made by putting other elements into a structure from the Materials Project or the Crystallography Open Database and relaxing it with the learned potential PET-OMat", "space_group": "I4/mmm", "cell": {"a": 3.396, "c": 20.812}, "sites": [["Ti", "2a", 0, 0, 0], ["Ti", "4e", 0, 0, 0.2889], ["Au", "4e", 0, 0, 0.1454], ["Au", "4e", 0, 0, 0.4318]]}}, "values": {"formation_energy_eV_per_atom": -0.475, "energy_above_hull_meV_per_atom": 8, "cohesive_energy_eV_per_atom": 4.44, "band_gap_eV": 0.0, "states_at_fermi_level_per_eV_per_atom": 0.49, "unenhanced_sommerfeld_coefficient_mJ_per_K2_per_mol_of_atoms": 1.16, "density_g_per_cm3": 13.11, "volume_Å3_per_atom": 16.85, "magnetic_order": "ferromagnetic", "kind_of_order_is_decided_in_this_method": false, "net_moment_μB_per_formula_unit": 0.64, "formation_energy_with_spin_orbit_eV_per_atom": -0.505, "band_gap_with_spin_orbit_eV": 0.0, "states_at_fermi_level_with_spin_orbit_per_eV_per_atom": 0.51, "dimensions_of_bonding": 3, "is_polar": false, "nearest_neighbours_Å": {"Ti–Au": 2.74}, "neighbours": {"Ti1": "10 Au (8 at 2.78 and 2 at 3.02 Å) and 4 Ti at 3.37 Å", "Ti2": "6 Au (4 at 2.74, 1 at 2.94 and 1 at 2.99 Å) and 8 Ti (4 at 2.89 and 4 at 3.37 Å)", "Au1": "6 Ti (4 at 2.74, 1 at 2.99 and 1 at 3.02 Å) and 4 Au at 2.87 Å", "Au2": "5 Ti (4 at 2.78 and 1 at 2.94 Å) and 5 Au (1 at 2.85 and 4 at 2.87 Å)"}, "lowest_mixture_of_other_formulas": [{"formula": "TiAu", "space_group": "Pmma", "share_of_atoms": 0.571, "formation_energy_eV_per_atom": -0.478, "structure_is_from": "the Materials Project"}, {"formula": "TiAu2", "space_group": "Cmcm", "share_of_atoms": 0.429, "formation_energy_eV_per_atom": -0.489, "structure_is_from": "our own calculations"}], "energy_above_that_mixture_meV_per_atom": 8}, "notes_on_the_results": {"notes": ["The relaxed crystal is itself among the listed phases, one built by analogy with a form of Ti₃Cu₄.", "The magnetic order is undecided, since the lowest states are too close to rank with confidence."]}, "run_times": {"relaxation_and_ground_state": ["Our DFT code, r²SCAN single point, 9 runs: from 9 s (7 atoms, 256 k-points, light settings) to 42 s (14 atoms, 128 k-points, spin-polarised, light settings) on 4 vCPUs (AMD EPYC), summing to 3.1 min.", "Our DFT code, r²SCAN single point, 4 runs (spin-polarised): from 19 s (14 atoms, 196 k-points, light settings) to 42 s (28 atoms, 144 k-points, light settings) on 16 vCPUs (AMD EPYC), summing to 1.8 min.", "Our DFT code, r²SCAN relaxation (7 atoms, 324 k-points, spin-polarised, 5 steps): 7 s on 16 vCPUs (AMD EPYC).", "Our DFT code, r²SCAN single point with band energies (7 atoms, 1,024 k-points, bands at 198 k-points, spin-polarised): 16 s on 16 vCPUs (AMD EPYC).", "Our DFT code, r²SCAN single point with density of states (7 atoms, 144 k-points, 1,152-point k-mesh for the density of states, spin-polarised): 30 s on 4 vCPUs (AMD EPYC).", "Our DFT code, r²SCAN+SOC single point with density of states (7 atoms, 144 k-points, 1,152-point k-mesh for the density of states): 18 s on 16 vCPUs (AMD EPYC).", "Together these used 53 vCPU-minutes."]}}